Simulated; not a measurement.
{"formula": "Y3In3ZrSe8", "space_group": "R-3m", "property": "Seebeck coefficient against doping and temperature", "of": {"carriers": "holes"}, "method": {"name": "Boltzmann equation at a constant relaxation time, on r²SCAN's bands with spin–orbit coupling and without rVV10", "program": "The DFT code and BoltzTraP2 26.3.1", "known_error": "In our tests on 18 doped crystals with gaps under 1 eV in r²SCAN, it missed 76 measured coefficients by 24 μV/K in the median, and nine in ten by under 100."}, "notes": ["The undoped values hang on the gap, and the coefficient above all on the assumption that electrons and holes have the same relaxation time.", "Each mass is that of one parabolic band with as many holes and the same conductivity or Seebeck coefficient. Those are of the holes alone, and count the undoped crystal's own among them.", "The values without an axis are for grains of all orientations side by side.", "While one sign of carrier conducts, the coefficient depends on how the relaxation time changes with energy, and not on its length. The second set of values has scattering in proportion to the density of states, which in doped crystals missed measurements by more, nearly always falling short, and sometimes had the wrong sign.", "The highest power factor is sought among the dopings of 10¹⁷ to 10²¹ per cm³ that give the coefficient the carriers' own sign, and leave the Fermi level within 0.5 eV of the gap.", "Doping only moves the Fermi level in the static crystal's bands, which is crude at 10²¹ per cm³. Phonon drag and polarons are left out, and whether the crystal can be so doped or so heated isn't calculated."], "caution": "Some of these results are doubtful; see the notes after them.", "structure": {"cell": {"a": 8.073, "c": 22.926}, "sites": [["Y", "9d", 0.5, 0, 0.5], ["In", "9e", 0.5, 0, 0], ["Zr", "3b", 0, 0, 0.5], ["Se", "6c", 0, 0, 0.2372], ["Se", "18h", 0.1591, 0.8409, 0.5689]], "relaxed_in": "r²SCAN+rVV10", "starting_structure": "a calculated one from the Alexandria database"}, "values": {"net_doping_per_cm3": [1e+18, 1e+19, 1e+20, 1e+21], "seebeck_coefficient_microvolt_per_K": {"300 K": [307, 143, 40, null], "600 K": [139, 190, 78, null], "900 K": [104, 137, 111, null]}, "seebeck_coefficient_with_scattering_by_density_of_states_microvolt_per_K": {"300 K": [270, 102, 17, null], "600 K": [216, 161, 38, null], "900 K": [168, 154, 60, null]}, "seebeck_coefficient_by_axis_microvolt_per_K": {"a": {"300 K": [291, 145, 42, null], "600 K": [3, 158, 82, null], "900 K": [-12, 53, 113, null]}, "c": {"300 K": [318, 142, 39, null], "600 K": [281, 212, 76, null], "900 K": [233, 214, 110, null]}}, "conductivity_over_relaxation_time_1e18_per_ohm_m_s": {"300 K": [0.12, 1.1, 9.3, null], "600 K": [0.62, 1.2, 9.1, null], "900 K": [1.9, 2.2, 8.8, null]}, "conductivity_over_relaxation_time_by_axis_1e18_per_ohm_m_s": {"a": {"300 K": [0.074, 0.68, 5.8, null], "600 K": [0.47, 0.78, 5.6, null], "900 K": [1.5, 1.6, 5.5, null]}, "c": {"300 K": [0.23, 2.1, 17, null], "600 K": [0.9, 2.2, 16, null], "900 K": [2.7, 3.5, 15, null]}}, "undoped_seebeck_coefficient_microvolt_per_K": {"300 K": 187, "600 K": 117, "900 K": 99}, "undoped_seebeck_coefficient_with_scattering_by_density_of_states_microvolt_per_K": {"300 K": 381, "600 K": 220, "900 K": 170}, "undoped_seebeck_coefficient_by_axis_microvolt_per_K": {"a": {"300 K": -43, "600 K": -32, "900 K": -20}, "c": {"300 K": 453, "600 K": 289, "900 K": 234}}, "undoped_conductivity_over_relaxation_time_1e18_per_ohm_m_s": {"300 K": 0.031, "600 K": 0.58, "900 K": 1.9}, "undoped_conductivity_over_relaxation_time_by_axis_1e18_per_ohm_m_s": {"a": {"300 K": 0.025, "600 K": 0.46, "900 K": 1.5}, "c": {"300 K": 0.043, "600 K": 0.81, "900 K": 2.6}}, "undoped_carriers_of_each_sign_per_cm3": {"300 K": 2e+17, "600 K": 4.1e+18, "900 K": 1.5e+19}, "fermi_level_below_the_valence_band_top_eV": {"300 K": [-0.03, 0.05, 0.26, null], "600 K": [-0.03, 0.02, 0.25, null], "900 K": [0.0, 0.02, 0.23, null]}, "conductivity_mass_in_electron_masses": {"300 K": [0.24, 0.25, 0.3, null], "600 K": [0.26, 0.26, 0.31, null], "900 K": [0.28, 0.29, 0.32, null]}, "seebeck_mass_in_electron_masses": {"300 K": [0.26, 0.27, 0.29, null], "600 K": [0.27, 0.27, 0.29, null], "900 K": [0.28, 0.28, 0.3, null]}, "highest_power_factor_over_relaxation_time_1e10_W_per_m_K2_s": {"300 K": 2.4, "600 K": 6.3, "900 K": 11}, "doping_at_that_power_factor_per_cm3": {"300 K": 1e+19, "600 K": 4e+19, "900 K": 1e+20}, "seebeck_coefficient_at_that_power_factor_microvolt_per_K": {"300 K": 136, "600 K": 127, "900 K": 113}, "gap_of_these_bands_eV": 0.21}, "ground_state": {"method": "r²SCAN+rVV10", "program": "dft", "energy_above_hull_meV_per_atom": 34, "magnetic_order": "none"}, "notes_on_the_results": {"notes": ["The undoped crystal's own electrons and holes change the coefficient by 10 μV/K or more up to 10¹⁸ per cm³ at 300 K, up to 10¹⁹ at 600 K and up to 10¹⁹ at 900 K, and the second set's often at heavier doping and lower temperature too. Those values hang on the gap, and on giving electrons and holes the same relaxation time. r²SCAN usually makes a gap too narrow. HSE06 gives these bands a gap of 0.48 eV.", "The bands have a gap of 0.21 eV, against a gap of 0.22 eV without spin–orbit coupling.", "Within 0.3 eV of their top, the valence bands have maxima at the zone-boundary point k = (0, 0, 1.5) (one valley). Here k is in the reciprocal axes of the conventional cell. Valleys with a barrier of under 15 meV between them count as one. Where two bands cross, the interpolation can make the crossing look like a valley.", "The sums count the calculated bands' states within 1.2 eV of the band edges, with BoltzTraP2's limit on the Fermi function's argument (fd._FD_XMAX) set to 60. For the second set, our script finds the mean squared velocity at each energy in bins of 0.005 meV, on up to eight randomly shifted k-meshes.", "BoltzTraP2 interpolated the bands from 81 k-points that symmetry leaves distinct, and misses further points near the edges by about 1 meV. As a check, the sums were repeated with those further points in the interpolation, and on a coarser mesh of the interpolated bands, each time with other random shifts. That changes the given tables of Seebeck coefficients and conductivities by 1% or less, with a coefficient's size taken as at least 86 μV/K and at most 500.", "A null Seebeck coefficient at one doping is where the Fermi level would lie over 0.5 eV beyond the gap, which wasn't calculated.", "The remaining notes are on the crystal's structure and ground state.", "In r²SCAN+rVV10, a gap as narrow as this crystal's is often half the real one, or less."]}, "run_times": {"this_property": ["r²SCAN single point, 2 runs (15 atoms): 10 s (25 k-points) and 17 s (108 k-points) on 4 vCPUs (AMD EPYC).", "r²SCAN single point with band energies (15 atoms, 4×4×4 k-mesh, bands at 52 k-points): 19 s on 16 vCPUs (AMD EPYC).", "r²SCAN single point with band energies (15 atoms, 4×4×4 k-mesh, bands at 22 k-points): 27 s on 4 vCPUs (AMD EPYC).", "r²SCAN+SOC single point with band energies, 4 runs (15 atoms, 4×4×4 k-mesh): from 30 s (bands at 16 k-points) to 62 s (bands at 63 k-points) on 16 vCPUs (Intel Xeon), summing to 2.7 min.", "BoltzTraP2, band interpolation and Boltzmann transport, 3 runs (15 atoms, 8 bands): from 24 s (109 irreducible k-points) to 51 s (81 irreducible k-points) on 4 vCPUs (AMD EPYC), summing to 1.7 min.", "BoltzTraP2, band interpolation and search for valleys (15 atoms, 8 bands, 81 irreducible k-points): 6 s on 4 vCPUs (Intel Xeon).", "Together these used 59 vCPU-minutes."]}}